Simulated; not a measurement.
{"formula": "Y2SiO4Se", "space_group": "Pbcm", "property": "Seebeck coefficient against doping and temperature", "of": {"carriers": "electrons"}, "method": {"name": "Boltzmann equation at a constant relaxation time, on HSE06's bands with spin–orbit coupling, as our own script fitted them to its levels and r²SCAN's", "program": "The DFT code and BoltzTraP2 26.3.1", "known_error": "In our only tests with gaps over 1 eV in r²SCAN, on three oxides and TiCoSb, whose gaps reach 2.2 eV, it fell short of all 14 measured coefficients, typically by a third. Our checks add no k-points between the lines that a note describes, so a value can occasionally be off by several times what they show, above all where many bands cross near an edge, as in a supercell."}, "notes": ["Each mass is that of one parabolic band with as many electrons and the same conductivity or Seebeck coefficient.", "The values without an axis are for grains of all orientations side by side.", "While one sign of carrier conducts, the coefficient depends on how the relaxation time changes with energy, and not on its length. The second set of values has scattering in proportion to the density of states, which in doped crystals missed measurements by more, nearly always falling short, and sometimes had the wrong sign.", "Doping only moves the Fermi level in the static crystal's bands, which is crude at 10²¹ per cm³. Phonon drag and polarons are left out, and whether the crystal can be so doped or so heated isn't calculated.", "The remaining notes are on the crystal's structure and ground state.", "The gap in r²SCAN is typically 20 to 30% too narrow, by our tests."], "caution": "Some of these results are doubtful; see the notes after them.", "values": {"net_doping_per_cm3": [1e+18, 1e+19, 1e+20, 1e+21], "seebeck_coefficient_microvolt_per_K": {"300 K": [-601, -404, -213, -78], "600 K": [-700, -502, -307, -134], "900 K": [-754, -556, -359, -172]}, "seebeck_coefficient_with_scattering_by_density_of_states_microvolt_per_K": {"300 K": [-557, -359, -165, -25], "600 K": [-632, -434, -238, -66], "900 K": [-684, -486, -289, -106]}, "seebeck_coefficient_by_axis_microvolt_per_K": {"a": {"300 K": [-584, -386, -194, -45], "600 K": [-664, -466, -270, -95], "900 K": [-716, -518, -321, -138]}, "b": {"300 K": [-655, -457, -262, -108], "600 K": [-752, -553, -356, -164], "900 K": [-787, -589, -390, -192]}, "c": {"300 K": [-608, -411, -222, -92], "600 K": [-718, -520, -325, -149], "900 K": [-772, -573, -376, -187]}}, "conductivity_over_relaxation_time_1e18_per_ohm_m_s": {"300 K": [0.018, 0.18, 1.8, 16], "600 K": [0.016, 0.16, 1.6, 14], "900 K": [0.014, 0.14, 1.4, 12]}, "conductivity_over_relaxation_time_by_axis_1e18_per_ohm_m_s": {"a": {"300 K": [0.031, 0.31, 3.0, 20], "600 K": [0.023, 0.23, 2.2, 16], "900 K": [0.016, 0.16, 1.6, 12]}, "b": {"300 K": [0.0083, 0.084, 0.93, 15], "600 K": [0.012, 0.12, 1.2, 14], "900 K": [0.012, 0.12, 1.2, 13]}, "c": {"300 K": [0.013, 0.13, 1.3, 15], "600 K": [0.014, 0.14, 1.4, 13], "900 K": [0.012, 0.12, 1.2, 12]}}, "fermi_level_above_the_conduction_band_bottom_eV": {"300 K": [-0.12, -0.06, 0.01, 0.14], "600 K": [-0.29, -0.17, -0.05, 0.12], "900 K": [-0.49, -0.31, -0.13, 0.07]}, "conductivity_mass_in_electron_masses": {"300 K": [1.6, 1.6, 1.6, 1.7], "600 K": [1.7, 1.7, 1.7, 2.0], "900 K": [2.1, 2.1, 2.1, 2.3]}, "seebeck_mass_in_electron_masses": {"300 K": [2.3, 2.3, 2.3, 2.7], "600 K": [2.5, 2.5, 2.5, 2.6], "900 K": [2.5, 2.5, 2.5, 2.5]}, "highest_power_factor_over_relaxation_time_1e10_W_per_m_K2_s": {"300 K": 10, "600 K": 26, "900 K": 36}, "doping_at_that_power_factor_per_cm3": {"300 K": 6e+20, "600 K": 8e+20, "900 K": 1e+21}, "seebeck_coefficient_at_that_power_factor_microvolt_per_K": {"300 K": -99, "600 K": -150, "900 K": -172}, "with_a_coefficient_of_at_least_100_microvolt_per_K": {"highest_power_factor_over_relaxation_time_1e10_W_per_m_K2_s": {"300 K": 10}, "doping_at_that_power_factor_per_cm3": {"300 K": 6e+20}, "seebeck_coefficient_at_that_power_factor_microvolt_per_K": {"300 K": -101}}, "gap_of_these_bands_eV": 3.59}, "structure": {"cell": {"a": 6.01, "b": 6.942, "c": 10.796}, "sites": [["Y", "4c", 0.1082, 0.25, 0], ["Y", "4d", 0.3688, 0.5292, 0.25], ["Si", "4c", 0.6128, 0.25, 0], ["O", "8e", 0.2244, 0.5693, 0.0315], ["O", "8e", 0.4467, 0.2396, 0.6201], ["Se", "4d", 0.0751, 0.8738, 0.25]], "relaxed_in": "r²SCAN", "starting_structure": "a calculated one from the Open Quantum Materials Database"}, "ground_state": {"method": "r²SCAN", "program": "dft", "energy_above_hull_meV_per_atom": 0, "magnetic_order": "none"}, "notes_on_the_results": {"notes": ["The bands are r²SCAN's, corrected by a fit to HSE06's own levels at 35 k-points. Near the edges the fit misses a point that is left out of it by about 5 meV, on average.", "The bands have a gap of 3.59 eV, against a gap of 3.03 eV in r²SCAN with spin–orbit coupling.", "Within 0.3 eV of their bottom, the conduction bands have minima at the zone-boundary point k = (0.5, 0, 0) (one valley), at Γ (one valley, shared by 2 bands, 0.08 eV higher), at the zone-boundary point k = (0.5, 0.5, 0.5) (one valley, shared by 2 bands, 0.29 eV higher) and at a point near k = (0.28, 0.1, 0.03) (4 valleys, 0.29 eV higher). Here k is in the reciprocal axes of the conventional cell. Valleys with a barrier of under 15 meV between them count as one. Where two bands cross, the interpolation can make the crossing look like a valley.", "The sums count the calculated bands' states within 1.2 eV of the band edges, with BoltzTraP2's limit on the Fermi function's argument (fd._FD_XMAX) set to 60. For the second set, our script finds the mean squared velocity at each energy in bins of 0.005 meV, on up to eight randomly shifted k-meshes.", "BoltzTraP2 interpolated the bands from 364 k-points that symmetry leaves distinct, and misses further points near the edges by about 1 meV. The crystal's lattice planes lie up to 10.8 Å apart, so each k-point near a band edge was put on a line of 12 across the zone, at right angles to those planes. As a check, the sums were repeated with lines of half as many, and with a Fourier series that is smoother from one line to the next, each time with other random shifts. That changes the given tables of Seebeck coefficients and conductivities by 5% or less, with a coefficient's size taken as at least 86 μV/K and at most 500.", "The highest power factor is sought among the dopings of 10¹⁷ to 10²¹ per cm³ that give the coefficient the carriers' own sign, and leave the Fermi level within 0.5 eV of the gap. At 900 K it is still rising at one of those limits. At 300 K its coefficient is under 100 μV/K in size, so the carriers' own conduction of heat would leave a poor thermoelectric."]}, "run_times": {"this_property": ["r²SCAN+SOC single point with band energies, 8 runs (32 atoms, 24 k-points): from 23 s (bands at 5 k-points) to 2.3 min (bands at 38 k-points) on 16 vCPUs (Intel Xeon), summing to 9.0 min.", "Gaussian-process model of a hybrid's correction to the bands, 3 runs: 1 to 2 s each on 4 vCPUs (AMD EPYC), summing to 5 s.", "HSE06+SOC single point with band energies, 5 runs (32 atoms, 8 k-points, bands at 6 k-points, light settings): 1.9 to 3.1 min each on 32 vCPUs (Intel Xeon), summing to 12 min.", "r²SCAN+SOC single point with band energies, 3 runs (32 atoms, 24 k-points, bands at 54 k-points): 80 s to 2.3 min each on 16 vCPUs (Intel Xeon), summing to 5.6 min.", "BoltzTraP2, band interpolation and Boltzmann transport, 3 runs (32 atoms, 16 bands): from 11 s (364 irreducible k-points) to 14 s (277 irreducible k-points) on 4 vCPUs (AMD EPYC), summing to 38 s.", "BoltzTraP2, band interpolation and search for valleys (32 atoms, 16 bands, 208 irreducible k-points): 3 s on 4 vCPUs (AMD EPYC).", "Together these used 10 vCPU-hours."]}}